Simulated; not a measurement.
{"conductor": "HfN (rock salt)", "boundary": "Σ51 (117)[1-10] symmetric tilt boundary", "disorientation_deg": 22.8, "series": ["The resistance of grain boundaries in HfN (rock salt): symmetric tilt about [1-10]", "The resistance of the Σ51 (117)[1-10] symmetric tilt boundary in cubic conductors"], "method": "Landauer transmission at zero bias between two semi-infinite perfect crystals, from plane-wave PAW DFT in our DFT code, in r²SCAN, PBEsol, LAK (the meta-GGA of Lebeda, Aschebrock and Kümmel) and PBEsol+SOC (with spin–orbit coupling), all on one structure. The junction's potential comes from a slab of 150 atoms, with about 15 Å or more of each crystal, k-points that span 57 Å or more, Fermi–Dirac occupations at 300 K and no search for lower electronic states. Each crystal's potential comes from a bulk run of its own. The plane waves fade out smoothly around 510 eV in r²SCAN, 480 eV in PBEsol, 570 eV in LAK and 480 eV in PBEsol+SOC. The conductance per area, G, is averaged over the electrons' energies at 300 K, with the atoms at rest, and is summed over 343 inequivalent k-points in r²SCAN, on a fixed mesh of 36×36. With G₁ and G₂ the perfect crystals' ballistic conductances, the specific resistance is 1/G − (1/G₁ + 1/G₂)/2, a formula that takes the arriving electrons' directions to be randomised. 1 fΩ m² is 10⁻¹⁵ Ω m². In r²SCAN, PBEsol, LAK and PBEsol+SOC we left out the program's second self-consistent run, at 300 K and on refined k-points.", "structure_found_by": "The clean boundary is flat, ordered and at 0 K. 1,374 trials on interatomic potentials, ranked by the learned potential PET-MAD, proposed its forms, at the crystal's own composition. r²SCAN relaxed the best in a periodic bicrystal, whose boundaries are about 13 Å apart, and this is the lowest that ended soundly, or the simplest that ties with it. It was then set between two perfect crystals at r²SCAN's lattice, which were held at the offset of that bicrystal's grains, and r²SCAN relaxed the 19 Å between them again, in a slab with about 7 Å or more of each.", "tests": "On 15 ordered grain boundaries in 11 conductors, 25 Å of each crystal in the slab changed the resistance by at most 0.5%. Relaxing a region about 10 Å thicker around each of those boundaries changed its resistance by at most 2%. As a second code, SIESTA with TBtrans repeated 200 of our smaller ordered boundaries in PBEsol, on the same structures and by the same formula. Of those, 95 had a guest, and 183 were drawn at random. It gave no result on 2 more. Our DFT code's whole resistance differed from SIESTA's by a median 1.3%, and by at most 20%.", "lab_check": "We found no usable measurement of the resistance of a boundary or fault in such a compound. On elemental metals' clean boundaries this method missed its lab check, as in earlier studies, since real polycrystals resisted up to several times as much.", "doubts": ["Some of these results are doubtful; see the notes after them."], "results": {"r²SCAN": {"specific_resistance_fOhm_m2": 2.88, "conductance_per_fOhm_m2": 0.2632, "perfect_crystal's_ballistic_conductance_per_fOhm_m2": 1.09, "percent_of_channels_reflected": 75.8, "change_in_the_resistance_on_every_other_k_point_percent": 0.0}, "PBEsol": {"specific_resistance_fOhm_m2": 2.6, "conductance_per_fOhm_m2": 0.2845, "perfect_crystal's_ballistic_conductance_per_fOhm_m2": 1.09, "percent_of_channels_reflected": 73.9, "program's_estimate_of_the_k_sum's_error_in_the_conductance_percent": 0.5}, "LAK": {"specific_resistance_fOhm_m2": 3.0, "conductance_per_fOhm_m2": 0.255, "perfect_crystal's_ballistic_conductance_per_fOhm_m2": 1.08, "percent_of_channels_reflected": 76.4, "program's_estimate_of_the_k_sum's_error_in_the_conductance_percent": 0.6}, "PBEsol+SOC": {"specific_resistance_fOhm_m2": 2.6, "conductance_per_fOhm_m2": 0.2814, "perfect_crystal's_ballistic_conductance_per_fOhm_m2": 1.05, "percent_of_channels_reflected": 73.3, "program's_estimate_of_the_k_sum's_error_in_the_conductance_percent": 0.6}}, "range_across_methods_as_percent_of_their_mean": 14.4, "resistivity_that_one_such_boundary_across_a_line_every_10_nm_would_add_uOhm_cm": {"r²SCAN": 28.8, "PBEsol": 26.0, "LAK": 30.0, "PBEsol+SOC": 26.0}, "copper_calculated_likewise": {"boundary": "Σ5 (210)[001] symmetric tilt boundary", "specific_resistance_fOhm_m2": {"r²SCAN": 0.142, "PBEsol": 0.14, "LAK": 0.146}, "this_boundary's_over_that": {"r²SCAN": 20, "PBEsol": 19, "LAK": 21}}, "the_boundary": {"about": "In r²SCAN, for the clean boundary in the periodic bicrystal. A bond joins unlike atoms within 2.83 Å. An atom is disturbed if its neighbours lie, as a root mean square, over a tenth of the shortest bond from their places in either grain. The grains are distorted even in their middles, so the bicrystal's two boundaries interact. ", "lattice_constants_A": [4.525, 4.525, 4.525], "energy_J_m2": 1.761, "excess_volume_A3_per_A2": 0.97, "repeat's_area_A2": 36.6, "the_boundary's_plane_is": "no mirror or glide plane", "disturbed_atoms_per_nm2": 52.0, "net_bonds_missing_per_nm2": 24.6, "shortest_distances_A": {"bicrystal": {"Hf–Hf": 3.04, "Hf–N": 2.05, "N–N": 2.98}, "bulk": {"Hf–Hf": 3.2, "Hf–N": 2.26, "N–N": 3.2}}}, "its_electrons": {"method": "r²SCAN", "percent_reflected_at_0.15_eV_below_the_Fermi_level_at_it_and_0.15_eV_above": [74, 76, 77], "least_and_most_Bader_charge_e": {"between_the_crystals": {"Hf": [1.36, 2.29], "N": [-2.04, -1.82]}, "in_the_lower_crystal": {"N": -2.02, "Hf": 2.03}}}, "structure": {"repeat_in_the_plane_A": [[3.1999, 0.0, 0.0], [1.5999, 11.4259, 0.0]], "lower_crystal": {"fills_the_heights_below_A": 3.631, "vectors_A": [[-3.1999, 0.0, 0.0], [1.5999, -11.4259, 0.0], [0.0, 3.1365, 0.6337]], "atoms_A": [["Hf", 3.2, 9.902, 6.324], ["N", 3.2, 12.591, 9.176]]}, "atoms_between_A": [["Hf", 1.6, 8.78, 3.824], ["N", 3.2, 10.354, 4.086], ["Hf", 3.2, 0.489, 4.446], ["N", 1.6, 2.065, 4.711], ["Hf", 3.2, 3.621, 5.067], ["N", 1.6, 5.206, 5.342], ["Hf", 3.2, 6.773, 5.68], ["N", 1.6, 8.329, 6.03], ["Hf", 3.2, 9.901, 6.31], ["N", 3.2, 0.037, 6.693], ["Hf", 1.6, 1.62, 6.925], ["N", 3.2, 3.178, 7.304], ["Hf", 1.6, 4.764, 7.546], ["N", 3.2, 6.301, 7.945], ["Hf", 1.6, 7.855, 8.222], ["N", 3.2, 9.418, 8.575], ["Hf", 1.6, 10.995, 8.924], ["N", 1.6, 1.157, 9.197], ["Hf", 3.2, 2.751, 9.539], ["N", 1.6, 4.322, 9.733], ["Hf", 3.2, 5.778, 10.338], ["N", 1.6, 7.357, 10.409], ["Hf", 3.2, 8.906, 10.817], ["N", 1.6, 10.53, 11.027], ["Hf", 1.6, 0.734, 11.532], ["N", 3.2, 2.189, 11.536], ["N", 3.2, 5.497, 12.376], ["Hf", 3.2, 3.453, 13.14], ["Hf", 1.6, 9.965, 13.138], ["N", 3.2, 8.356, 13.157], ["Hf", 1.6, 6.666, 13.367], ["N", 3.2, 2.132, 14.778], ["Hf", 1.6, 0.716, 14.758], ["N", 1.6, 10.452, 15.266], ["Hf", 3.2, 8.789, 15.432], ["N", 1.6, 7.273, 15.791], ["Hf", 3.2, 5.669, 16.089], ["N", 1.6, 4.18, 16.622], ["Hf", 3.2, 2.66, 16.782], ["N", 1.6, 1.055, 17.107], ["Hf", 1.6, 10.904, 17.366], ["N", 3.2, 9.331, 17.707], ["Hf", 1.6, 7.756, 18.011], ["N", 3.2, 6.203, 18.301], ["Hf", 1.6, 4.668, 18.766], ["N", 3.2, 3.07, 19.018], ["Hf", 1.6, 1.506, 19.383], ["N", 1.6, 11.357, 19.596], ["Hf", 3.2, 9.81, 19.972], ["N", 1.6, 8.241, 20.243], ["Hf", 3.2, 6.678, 20.593], ["N", 1.6, 5.115, 20.973], ["Hf", 3.2, 3.537, 21.228], ["N", 1.6, 1.976, 21.587], ["Hf", 3.2, 0.385, 21.846], ["N", 3.2, 10.253, 22.193]], "upper_crystal": {"fills_the_heights_above_A": 22.34, "vectors_A": [[3.1999, 0.0, 0.0], [-1.5999, 11.4259, 0.0], [0.0, -3.1365, 0.6337]], "atoms_A": [["Hf", 1.6, 1.524, 19.33], ["N", 1.6, -1.165, 22.181]]}}, "notes_on_the_results": {"doubts": ["In the transmission's longer slab r²SCAN leaves a force of 0.28 eV/Å on a relaxed atom."]}, "run_times": ["r²SCAN relaxation between two leads, in our DFT code (100 atoms): 454 s on 32 vCPUs (AMD EPYC 9755).", "r²SCAN transmission in our DFT code (150 atoms): 3,648 s on 32 vCPUs (Intel Xeon).", "PBEsol transmission in our DFT code (150 atoms): 2,210 s on 32 vCPUs (AMD EPYC 9755).", "LAK transmission in our DFT code, in which at least one calculation stopped for want of memory (150 atoms): 1,052 s on 32 vCPUs (AMD EPYC).", "LAK transmission in our DFT code (150 atoms): 151 s on one H100.", "PBEsol+SOC transmission in our DFT code (150 atoms): 934 s on one H100."]}